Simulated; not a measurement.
{"subject": "Diffusion of one Ru adatom on α-cristobalite SiO₂(101) with 4.9 Si–CH₃ per nm²", "series": ["Adatoms on α-cristobalite SiO₂(101) with 4.9 Si–CH₃ per nm², in which the adatom changes"], "substrate": "The cell has C₈H₃₂O₅₆Si₃₂ and one adatom, in 12.86 × 12.86 Å at 99°, and is 24.8 Å high. The slab was cut from the bulk crystal, with two sheets of tetrahedra. Its lowest layers are held at the bulk's places, and their cut bonds are capped with H. Its top was annealed with the learned potential PET-MAD-S 1.6, and r²SCAN+rVV10 then chose among several forms. Its lattice constants are r²SCAN+rVV10's. The clean slab was relaxed in each semilocal method, also from one random shake, which found nothing lower by over 0.02 eV.", "method": {"r²SCAN+rVV10": "Plane-wave PAW in the DFT code, with a cutoff of 570 eV (the middle of a smooth one), 2 × 2 k-points centred on Γ, Gaussian smearing of 0.01 eV extrapolated to zero, and a dipole correction. Spin is collinear, with a free moment. Each site and saddle is converged to 0.03 eV/Å on DFT's own forces, and each saddle's DFT curvature along its path is negative or nearly zero, unless a doubt says otherwise. Forces had an SCF tolerance of 1e-6 eV an atom, which is looser than the default. Each energy had the default, and the program's search for lower electronic states.", "rev-vdW-DF2": "Converged in the same way in the same cell, with a cutoff of 510 eV. Its points began at r²SCAN+rVV10's, and it had no search of its own for other sites or paths.", "PBEsol": "Converged in the same way in the same cell, with a cutoff of 510 eV. Its points began at r²SCAN+rVV10's, and it had no search of its own for other sites or paths.", "HSE06+D3(BJ)": "Single points on r²SCAN+rVV10's structures, at 510 eV, with the search for lower electronic states. D3 has its published weights, under which its coefficients can jump along a path, so the barriers are HSE06's without it. Only each route's highest saddle was repeated.", "search": "The learned potential PET-MAD-S v1.6.0 and then PET-OMat-S v1.0.0, corrected to this case's 458 r²SCAN+rVV10 points, proposed the structures. From 27 unlike places it found 44 sites and traced 73 paths between sites. Exchange with the surface's atoms isn't covered. Those counts may include copies that differ only by a turn of a methyl group. Every energy here is DFT's, but which sites a saddle joins, and the stability of each point in other directions, rest on that corrected potential. Two uncorrected potentials also relaxed starts on and between the surface's caps. DFT tried 4 proposals of theirs, which gave no site under the lowest until then. Routes that stop at a minimum beneath the surface weren't sought.", "left_out": "The energies have no zero-point or thermal part, and no spin–orbit coupling. The cell is neutral, and the surface has no defects but those named."}, "known_errors": ["Against 87 measured barriers on flat faces, mostly of metals, r²SCAN+rVV10's median error is 26% (0.08 eV), more often too high than too low, which misses our mark of 20%. Between cases that share an adatom or a substrate and differ by over 0.1 eV, it has the right order in 169 of 186 pairs, with a mean error of 47% of the mean difference. The measurements have errors too, and those of different laboratories sometimes differ severalfold. Only 9 of them aren't on metals (Ge(001), Si(001), TiO2(110), graphene), and there the median error is 31% (0.09 eV), or 26% in PBEsol.", "Against 26 measured adsorption energies of metal atoms, nearly all on metals, r²SCAN+rVV10's median error is 26% (0.53 eV; always guessing the measured median gives 15%), and it binds too strongly in 21. That misses our mark of 10%.", "A harder search from other starts, begun on another potential, was made for 19 random cases of this sort (4 slower ones, on the less symmetric faces above all, had not ended, and may do worse). It changed 1 of 18 barriers by over 0.03 eV (+0.12 eV), and 3 more had a value in only one of the searches. Rearranged structures are only met by chance, and it met one over 0.1 eV below the usual search's lowest in 4 of those cases. In one its lowest site was 0.1 eV (3%) lower.", "Thicker or wider slabs of this sort weren't tried with an adatom."], "meanings": "An adsorption energy is from the clean slab and the free atom, and is negative where the atom binds. A barrier for hopping is the highest saddle on the lowest route that was found from the adatom's lowest site to a copy of it, less that site's energy. A structure counts as rearranged, and not as a site, if an atom of the slab has left its place, or if the adatom lies over 2 Å below where it would touch the slab from above (by covalent radii). The capping C isn't counted in that height, so a site may lie between the caps or under them. At a site no such C has come off the slab. Hydrogen isn't counted in that height, and at a site the hydrogens may have turned, and one may have left its atom, by up to 4.2 Å.", "doubts": ["Some of these results are doubtful; see the notes after them."], "energies_eV": {"adsorption energy": {"r²SCAN+rVV10": -1.991, "HSE06+D3(BJ)": -1.539}, "adsorption energy in the rearranged structure": {"r²SCAN+rVV10": -2.126}}, "not_found": ["rev-vdW-DF2 lacks a value where a point relaxed away to another place.", "PBEsol lacks a value where a point relaxed away to another place.", "r²SCAN+rVV10 has no barrier for hopping in the easiest direction, as its search ended with no route whose site and highest saddle it had both matched to converged ones."], "agreement_between_methods": ["The adsorption energy spans 0.452 eV among these 2 methods, or 26% of their mean size.", "They agree on the sign of each energy that more than one of them gives."], "sites_and_saddles_in_r²SCAN+rVV10": {"lowest site": {"nearest_neighbours_A": "1 H at 1.56, 1 H at 1.67, 1 H at 2.00, 1 C at 2.11, 1 O at 2.20, 1 C at 2.26", "height_over_the_clean_slab's_outermost_atom_A": -1.52, "most_displaced_atom_of_the_slab_but_any_H_that_keeps_its_bond": "H, by 1.62 Å, with its neighbours 1 Ru at 1.56 Å", "adatom's_Bader_charge_e": 0.54, "adatom's_Hirshfeld_moment_muB": 0.0, "highest_filled_and_lowest_empty_level_at_the_sampled_k_points_from_the_vacuum_eV": {"r²SCAN+rVV10": [-4.31, -1.6], "HSE06+D3(BJ)": [-5.09, -1.03]}, "atoms_around_the_adatom_A": "Ru 0.00 0.00 0.00; H -0.70 -0.55 1.28; H 0.85 0.53 1.34; H -1.20 1.46 0.67; C 1.33 -1.63 0.12; O -1.43 -0.82 -1.46; C 1.52 1.45 0.84; C -2.21 1.36 0.19; H 0.96 -2.27 0.92; H 2.33 -1.28 0.43; O 1.64 0.90 -1.94; Si -2.29 0.60 -1.48; Si 1.56 2.15 -0.88; H 2.52 1.08 1.08; H 1.26 2.22 1.57; H -2.84 0.85 0.92; Si 1.44 -2.55 -1.45; O 0.29 3.05 -1.34; O -1.64 1.62 -2.56; Si -1.53 -2.38 -1.97; H -2.56 2.39 0.08; O -0.05 -2.98 -2.00; Si 2.79 -0.14 -2.46; O 2.14 -1.61 -2.59; Si -0.91 3.07 -2.43; O -2.47 -3.18 -0.94"}, "rearranged structure": {"energy_over_the_lowest_site_eV": -0.135, "nearest_neighbours_A": "1 H at 1.54, 1 H at 1.56, 1 H at 2.02, 2 C at 2.10", "height_over_the_clean_slab's_outermost_atom_A": -1.36, "most_displaced_atom_of_the_slab_but_any_H_that_keeps_its_bond": "H, by 1.64 Å, with its neighbours 1 H at 1.49, 1 Ru at 1.56 Å", "adatom's_Bader_charge_e": 0.63, "adatom's_Hirshfeld_moment_muB": 0.0, "highest_filled_and_lowest_empty_level_at_the_sampled_k_points_from_the_vacuum_eV": {"r²SCAN+rVV10": [-4.52, -2.11]}, "atoms_around_the_adatom_A": "Ru 0.00 0.00 0.00; H 0.37 -0.02 1.49; H -0.87 -0.73 1.07; H -1.24 1.47 0.60; C 1.35 1.48 0.61; C 1.38 -1.58 0.01; O -1.38 -0.69 -1.66; C -2.23 1.40 0.08; H 1.10 -2.27 0.81; H 2.37 -1.19 0.29; H 2.31 1.09 0.99; H 0.98 2.18 1.37; O 1.65 1.01 -2.10; Si -2.29 0.70 -1.62; Si 1.58 2.26 -1.03; H -2.90 0.88 0.76; Si 1.46 -2.46 -1.58; Si -1.51 -2.26 -2.14; O 0.31 3.17 -1.51; H -2.56 2.44 0.00; O -0.04 -2.88 -2.12; O -1.64 1.74 -2.67; O 2.14 -1.50 -2.72; Si 2.79 -0.03 -2.61; O -2.46 -3.01 -1.09"}}, "clean_surface": {"band_edges_on_a_Γ_centred_2x2_mesh_from_the_vacuum_eV": {"r²SCAN+rVV10": [-7.33, -0.64], "HSE06+D3(BJ)": [-8.13, -0.72]}, "the_same_at_the_k_points_of_the_adatom's_runs,_which_can_miss_the_edges": {"r²SCAN+rVV10": [-7.33, -0.64], "HSE06+D3(BJ)": [-8.13, -0.72]}}, "free_atom": {"moment_muB": {"r²SCAN+rVV10": 4.0, "rev-vdW-DF2": 4.0, "PBEsol": 4.0, "HSE06+D3(BJ)": 4.0}}, "notes_on_the_results": {"doubts": ["The search in r²SCAN+rVV10 stopped at its limit of paths or time, with rival routes untraced, so a barrier may be too high.", "The search met a structure in which the atom has gone beneath the surface, or displaced or reacted with its atoms, and which is 0.14 eV lower in r²SCAN+rVV10. So any barriers are those of a metastable adatom, and the barrier to that structure, which wasn't calculated, may be lower.", "At the lowest site one C–H bond has gone from 1.09 to 2.58 Å, with that H 1.56 Å from the adatom. So the adsorption energy includes a partial or whole reaction with the surface, and a hop may break and remake such bonds."]}, "run_times": ["r²SCAN+rVV10 relaxation of a clean slab (128 atoms): 267 s on 16 vCPUs (Intel Xeon).", "search for sites and paths on the learned potential PET-MAD-S v1.6.0 (129 atoms): 9,779 s on 16 vCPUs (AMD EPYC).", "r²SCAN+rVV10 single points that steer the search in the DFT code, 97 runs (129 atoms): 179 to 3,135 s each on 16 vCPUs (AMD EPYC, AMD EPYC 9755, AMD EPYC 9R45, Intel Xeon, Intel Xeon 6975P-C, Intel Xeon Platinum 8488C).", "search for sites and paths on the learned potential PET-OMat-S v1.0.0, corrected to the DFT points so far, 12 runs (129 atoms): 5,785 to 26,653 s each on 16 vCPUs (AMD EPYC, Intel Xeon).", "r²SCAN+rVV10 points that settle a minimum, and its search for lower states, in the DFT code, 15 runs (129 atoms): 646 to 1,757 s each on 16 vCPUs (AMD EPYC, Intel Xeon, Intel Xeon 6975P-C).", "r²SCAN+rVV10 points that settle a saddle, and its search for lower states, in the DFT code, 18 runs (129 atoms): 374 to 2,423 s each on 16 vCPUs (AMD EPYC, AMD EPYC 9755, Intel Xeon, Intel Xeon 6975P-C, Intel Xeon Platinum 8375C).", "search for sites between the caps, on the learned potential PET-MAD-S v1.6.0 (129 atoms): 379 s on 16 vCPUs (AMD EPYC).", "search for sites between the caps, on the learned potential PET-OMat-S v1.0.0 (129 atoms): 340 s on 16 vCPUs (AMD EPYC).", "r²SCAN+rVV10 single points that steer the search in the DFT code, 10 runs (129 atoms): 20 to 25 s each on one H100.", "r²SCAN+rVV10 points that settle a minimum, and its search for lower states, in the DFT code, 7 runs (129 atoms): 60 to 166 s each on one H100.", "r²SCAN+rVV10 points that settle a saddle, and its search for lower states, in the DFT code, 2 runs (129 atoms): 76 to 159 s each on one H100.", "r²SCAN+rVV10 single point of a clean slab, with the search for lower states, in the DFT code (128 atoms): 284 s on 16 vCPUs (Intel Xeon).", "r²SCAN+rVV10 states of a free atom in the DFT code (1 atoms): 60 s on 8 vCPUs (AMD EPYC).", "r²SCAN+rVV10 single point of a clean slab, for its band edges, in the DFT code (128 atoms): 7 s on one H200.", "rev-vdW-DF2 relaxation of a clean slab, 2 runs (128 atoms): 13 to 22 s each on one H100.", "rev-vdW-DF2 points that settle a minimum, and its search for lower states, in the DFT code, 2 runs (129 atoms): 54 to 125 s each on one H100.", "PBEsol relaxation of a clean slab, 2 runs (128 atoms): 12 to 17 s each on one H100.", "PBEsol points that settle a minimum, and its search for lower states, in the DFT code, 2 runs (129 atoms): 57 to 80 s each on one H100.", "rev-vdW-DF2 single point of a clean slab, with the search for lower states, in the DFT code (128 atoms): 14 s on one H100.", "rev-vdW-DF2 states of a free atom in the DFT code (1 atoms): 30 s on 8 vCPUs (AMD EPYC).", "PBEsol single point of a clean slab, with the search for lower states, in the DFT code (128 atoms): 16 s on one H100.", "PBEsol states of a free atom in the DFT code (1 atoms): 14 s on 8 vCPUs (AMD EPYC).", "HSE06+D3(BJ) single point of a clean slab, with the search for lower states, in the DFT code (128 atoms): 41 s on one H100.", "HSE06+D3(BJ) states of a free atom in the DFT code (1 atoms): 48 s on 8 vCPUs (AMD EPYC).", "HSE06+D3(BJ) single point of a clean slab, for its band edges, in the DFT code (128 atoms): 12 s on one H100.", "HSE06+D3(BJ) single points, with the search for lower states, in the DFT code (129 atoms): 33 s on one H100."]}